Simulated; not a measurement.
{"formula": "Tl3VSe4", "space_group": "I-43m", "property": "spin–orbit splittings at the band edges", "method": {"name": "r²SCAN with spin–orbit coupling", "program": "dft", "known_error": "In our tests on 11 semiconductors with no atom heavier than tellurium, r²SCAN's split-off energies were typically 5% under the measured ones (in Carrier and Wei, arXiv:cond-mat/0403409), while its gaps are usually too narrow, and its spin splittings have had only one test against measurement (Sakano et al., arXiv:1205.3005)."}, "notes": ["The bands, and so the gap, were made self-consistent with spin–orbit coupling, with no atom moved.", "The remaining notes are on the crystal's structure and ground state.", "The gap in r²SCAN+rVV10 is typically 20 to 30% too narrow, by our tests."], "values": {"r²SCAN_gap_without_the_coupling_eV": 1.77, "r²SCAN_gap_with_the_coupling_eV": 1.74, "valence_top_at": "H", "conduction_bottom_at": "N", "valence_spin_splitting_meV": 0, "conduction_spin_splitting_meV": 0, "conduction_spin_splitting_coefficient_α_eV_Å": 0.06}, "structure": {"cell": {"a": 7.729}, "sites": [["Tl", "6b", 0, 0.5, 0.5], ["V", "2a", 0, 0, 0], ["Se", "8c", 0.1703, 0.1703, 0.1703]], "relaxed_in": "r²SCAN+rVV10", "starting_structure": "a calculated one from the Materials Project"}, "ground_state": {"method": "r²SCAN+rVV10", "program": "dft", "energy_above_hull_meV_per_atom": 0, "magnetic_order": "none"}, "notes_on_the_results": {"notes": ["Without the coupling, neither edge is a threefold level that lies clear of the other bands, so no split-off energy is given.", "Spins at the valence edge: the band's two branches lie within 1 meV of each other. At H the level is fourfold, or nearly, so no one linear coefficient describes it.", "Spins at the conduction edge: the band's two branches lie within 1 meV of each other. Near N they part by 2αk, with a linear coefficient α of 0.06 eV Å along [1 −1 0], under 0.05 along [1 1 0], and next to nothing at right angles to both. The spins turn the opposite way to k as k goes round the point, in Dresselhaus's pattern. Their component along any one axis makes up at most 74% of their squared length, with each direction of k weighted by its splitting squared. The points that are equivalent to it, or nearly, have other axes, and over them all the share is 33%. Rashba's pattern makes up 6% of the spins' squared length, with the same weights."]}, "run_times": {"this_property": ["r²SCAN single point, 2 runs (8 atoms): 6 s (4×4×4 k-mesh) and 10 s (6×6×6 k-mesh) on 4 vCPUs (AMD EPYC).", "r²SCAN single point with band energies, 2 runs (8 atoms, 4×4×4 k-mesh): 10 s (bands at 19 k-points) and 11 s (bands at 7 k-points) on 4 vCPUs (AMD EPYC).", "r²SCAN+SOC single point with band energies (8 atoms, 4×4×4 k-mesh, with a search for the band edges over many further k-points): 20 s on 16 vCPUs (AMD EPYC).", "Together these used 7.8 vCPU-minutes."]}}